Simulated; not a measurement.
{"formula": "Sc6Sn2O", "space_group": "P-3m1", "property": "magnetic ground state among collinear orders", "method": {"name": "r²SCAN", "program": "dft", "known_error": "On metals with no moment on V to Ni or in an f shell in our tests, it told rightly whether a magnet has a net moment or is an antiferromagnet in 4 of 7, gave moments to 7 of 18 that have no magnetic order, and made weak magnets' moments several times too large. Its competing phases and elements may have used one too. Put on one zero, their energies agreed within 0.13 meV per atom in nine of ten, but about one magnetic run in fifty ended in another state."}, "notes": ["The moments are spins alone, and a site's is that within a sphere whose radius is about 0.4 of its atom's shortest bond.", "The values with spin–orbit coupling rest on a further run, with no atom moved and the spins started along c. All the others leave it out.", "r²SCAN can give a metal moments that are too large, or that the real one lacks, and can choose the wrong order."], "caution": "Some of these results are doubtful; see the notes after them.", "values": {"magnetic_order": "ferromagnetic", "kind_of_order_is_decided_in_this_method": false, "net_moment_μB_per_formula_unit": 4.85, "magnetisation_T": 0.32, "site_moments_μB": {"Sc": 0.36, "Sn": -0.1}, "spin_polarisation_at_fermi_level_percent": -1, "with_spin_orbit": {"sizes_of_spin_moments_μB": {"Sc": 0.37}, "net_spin_moment_μB_per_formula_unit": 4.98}, "without_it_on_the_same_k_points": {"sizes_of_spin_moments_μB": {"Sc": 0.37}, "net_spin_moment_μB_per_formula_unit": 4.97}, "list_of_orders": [{"order": "parallel spins", "energy_meV_per_magnetic_atom": 0}, {"order": "spins opposed in none of the bridged Sc–Sc pairs at 3.15 Å, all of the Sc–Sc pairs at 3.19 Å and all of the bridged Sc–Sc pairs at 4.48 Å", "energy_meV_per_magnetic_atom": 3.9}, {"order": "spins opposed in 2/3 of the bridged Sc–Sc pairs at 3.15 Å, 2/3 of the Sc–Sc pairs at 3.19 Å and none of the bridged Sc–Sc pairs at 4.48 Å (0.2 μB on Sc)", "energy_meV_per_magnetic_atom": 17.6}]}, "structure": {"cell": {"a": 6.312, "c": 5.197}, "sites": [["Sc", "6i", 0.1662, 0.8338, 0.2519], ["Sn", "2d", "1/3", "2/3", 0.7468], ["O", "1a", 0, 0, 0]], "relaxed_in": "r²SCAN", "starting_structure": "a calculated one from the Alexandria database"}, "ground_state": {"method": "r²SCAN", "program": "dft", "energy_above_hull_meV_per_atom": 6}, "notes_on_the_results": {"notes": ["By their coarse meshes of k-points, the list's energies can be several meV off.", "The polarisation is averaged over about 0.1 eV, and is negative since it favours the minority spin.", "The magnetic order is undecided, since the lowest states are too close to rank with confidence. One of them has opposed spins and no net moment, and the values are for another. The pairs that O bridges at over 140° are Sc–O–Sc at 4.48 Å (180°).", "This is the lowest state found from 13 collinear starts. The list's distances and energies, per Sc, are from rougher runs with fewer k-points, on the structure relaxed from parallel spins. With the two compared states relaxed and with the full k-points, the best other state lies 3.6 meV per Sc higher. The list leaves out further states, from +20 up."]}}